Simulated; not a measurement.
{"series": "Responses to fields and strains: Fluorite oxides with 2 La on cation sites and 1 anion vacancy, in a cell of 32 formula units, as a (111) film at 0% strain", "what_changes": "the host", "about": "These values are gathered from the members' own records, and the series may have further members that aren't given here. A pair of members is compared in the methods that have both. The methods disagree on it if two put it in opposite orders, each by more than any stated margin, and it's otherwise too close to tell if one is within that margin. Signs are counted likewise. A percentage is null where the mean size is within the margin. Agreement between methods doesn't show that they're right.", "quantities": [{"quantity": "the polar phase's static permittivity normal to the film", "methods_and_checks": ["DFT, for one domain at 0 K, from structures that the learned potential PET-MAD proposed. Each functional has its own relaxations. Against measurements, the static permittivity of stress-free cells in r²SCAN+rVV10 had errors of −31 to +145% (8 values) in HfO2 and its alloys and −11 to +27% (6 values) in ZrO2 and its alloys."], "members": [{"member": "Hf0.5Zr0.5O2", "r²SCAN+rVV10": 24.0, "r²SCAN": 24.9, "PBEsol": 25.3, "LDA": 23.8}, {"member": "HfO2", "r²SCAN+rVV10": 22.2, "r²SCAN": 23.0, "PBEsol": 23.5, "LDA": 22.2}, {"member": "ZrO2", "r²SCAN+rVV10": 26.5, "r²SCAN": 27.4, "PBEsol": 27.8, "LDA": 26.1}], "agreement": {"margin": 0.3, "all methods": {"on_each_member's_sign": {"agree": 3, "disagree": 0}, "on_each_pair's_order": {"agree": 3, "disagree": 0}}, "r²SCAN against r²SCAN+rVV10": {"on_each_member's_sign": {"agree": 3, "disagree": 0}, "on_each_pair's_order": {"agree": 3, "disagree": 0}, "mean_difference": 0.867, "mean_absolute_difference_as_percent_of_the_mean_size": 3.6, "mean_absolute_difference_in_changes_between_members_as_percent_of_their_mean_size": 2.3}, "PBEsol against r²SCAN+rVV10": {"on_each_member's_sign": {"agree": 3, "disagree": 0}, "on_each_pair's_order": {"agree": 3, "disagree": 0}, "mean_difference": 1.3, "mean_absolute_difference_as_percent_of_the_mean_size": 5.4, "mean_absolute_difference_in_changes_between_members_as_percent_of_their_mean_size": 0.0}, "LDA against r²SCAN+rVV10": {"on_each_member's_sign": {"agree": 3, "disagree": 0}, "on_each_pair's_order": {"agree": 3, "disagree": 0}, "mean_difference": -0.2, "mean_absolute_difference_as_percent_of_the_mean_size": 0.8, "mean_absolute_difference_in_changes_between_members_as_percent_of_their_mean_size": 9.3}}}, {"quantity": "the polar phase's e33, in C/m²", "methods_and_checks": ["DFT, for one domain at 0 K, from structures that the learned potential PET-MAD proposed. Each functional has its own relaxations. Signs are for an axis along the polarisation, as counted from the fluorite structure. This quantity wasn't checked against measurements in HfO2 or ZrO2."], "members": [{"member": "Hf0.5Zr0.5O2", "r²SCAN+rVV10": -1.48, "r²SCAN": -1.33, "PBEsol": -1.4, "LDA": -1.6}, {"member": "HfO2", "r²SCAN+rVV10": -1.41, "r²SCAN": -1.3, "PBEsol": -1.35, "LDA": -1.49}, {"member": "ZrO2", "r²SCAN+rVV10": -1.62, "r²SCAN": -1.43, "PBEsol": -1.52, "LDA": -1.77}], "agreement": {"margin": 0.015, "all methods": {"on_each_member's_sign": {"agree": 3, "disagree": 0}, "on_each_pair's_order": {"agree": 3, "disagree": 0}}, "r²SCAN against r²SCAN+rVV10": {"on_each_member's_sign": {"agree": 3, "disagree": 0}, "on_each_pair's_order": {"agree": 3, "disagree": 0}, "mean_difference": 0.15, "mean_absolute_difference_as_percent_of_the_mean_size": 10.0, "mean_absolute_difference_in_changes_between_members_as_percent_of_their_mean_size": 38.1}, "PBEsol against r²SCAN+rVV10": {"on_each_member's_sign": {"agree": 3, "disagree": 0}, "on_each_pair's_order": {"agree": 3, "disagree": 0}, "mean_difference": 0.08, "mean_absolute_difference_as_percent_of_the_mean_size": 5.3, "mean_absolute_difference_in_changes_between_members_as_percent_of_their_mean_size": 19.0}, "LDA against r²SCAN+rVV10": {"on_each_member's_sign": {"agree": 3, "disagree": 0}, "on_each_pair's_order": {"agree": 3, "disagree": 0}, "mean_difference": -0.117, "mean_absolute_difference_as_percent_of_the_mean_size": 7.8, "mean_absolute_difference_in_changes_between_members_as_percent_of_their_mean_size": 33.3}}}, {"quantity": "the polar phase's d33 with its plane clamped, in pm/V", "methods_and_checks": ["DFT, for one domain at 0 K, from structures that the learned potential PET-MAD proposed. Each functional has its own relaxations. Signs are for an axis along the polarisation, as counted from the fluorite structure. This quantity wasn't checked against measurements in HfO2 or ZrO2."], "members": [{"member": "Hf0.5Zr0.5O2", "r²SCAN+rVV10": -3.55, "r²SCAN": -3.89, "PBEsol": -3.22, "LDA": -2.7}, {"member": "HfO2", "r²SCAN+rVV10": -3.09, "r²SCAN": -3.51, "PBEsol": -2.9, "LDA": -2.37}, {"member": "ZrO2", "r²SCAN+rVV10": -3.62, "r²SCAN": -3.88, "PBEsol": -3.18, "LDA": -2.59}], "agreement": {"margin": 0.05, "all methods": {"on_each_member's_sign": {"agree": 3, "disagree": 0}, "on_each_pair's_order": {"agree": 2, "disagree": 1}}, "r²SCAN against r²SCAN+rVV10": {"on_each_member's_sign": {"agree": 3, "disagree": 0}, "on_each_pair's_order": {"agree": 2, "disagree": 0, "too_close_to_tell": 1}, "mean_difference": -0.34, "mean_absolute_difference_as_percent_of_the_mean_size": 9.9, "mean_absolute_difference_in_changes_between_members_as_percent_of_their_mean_size": 30.2}, "PBEsol against r²SCAN+rVV10": {"on_each_member's_sign": {"agree": 3, "disagree": 0}, "on_each_pair's_order": {"agree": 2, "disagree": 0, "too_close_to_tell": 1}, "mean_difference": 0.32, "mean_absolute_difference_as_percent_of_the_mean_size": 9.4, "mean_absolute_difference_in_changes_between_members_as_percent_of_their_mean_size": 47.2}, "LDA against r²SCAN+rVV10": {"on_each_member's_sign": {"agree": 3, "disagree": 0}, "on_each_pair's_order": {"agree": 2, "disagree": 1}, "mean_difference": 0.867, "mean_absolute_difference_as_percent_of_the_mean_size": 25.3, "mean_absolute_difference_in_changes_between_members_as_percent_of_their_mean_size": 58.5}}}, {"quantity": "the tetragonal phase's static permittivity normal to the film, with its fourfold axis at about 55° to the film's normal", "methods_and_checks": ["DFT, for one domain at 0 K, from structures that the learned potential PET-MAD proposed. Each functional has its own relaxations. Against measurements, the static permittivity of stress-free cells in r²SCAN+rVV10 had errors of −31 to +145% (8 values) in HfO2 and its alloys and −11 to +27% (6 values) in ZrO2 and its alloys."], "members": [{"member": "Hf0.5Zr0.5O2", "note": "In every method the tetragonal cell has distorted with the cell's own period, and only 57 to 65% of the Hf and Zr that could have eight bonds keep them. That can halve its permittivity.", "r²SCAN+rVV10": 38.6, "r²SCAN": 41.1, "PBEsol": 40.1, "LDA": 36.2}, {"member": "HfO2", "note": "In every method the tetragonal cell has distorted with the cell's own period, and only 30 to 38% of the Hf and Zr that could have eight bonds keep them. That can halve its permittivity.", "r²SCAN+rVV10": 33.1, "r²SCAN": 33.9, "PBEsol": 36.5, "LDA": 34.1}, {"member": "ZrO2", "r²SCAN+rVV10": 49.0, "r²SCAN": 48.7, "PBEsol": 47.2, "LDA": 49.3}], "agreement": {"margin": 0.5, "all methods": {"on_each_member's_sign": {"agree": 3, "disagree": 0}, "on_each_pair's_order": {"agree": 3, "disagree": 0}}, "r²SCAN against r²SCAN+rVV10": {"on_each_member's_sign": {"agree": 3, "disagree": 0}, "on_each_pair's_order": {"agree": 3, "disagree": 0}, "mean_difference": 1.0, "mean_absolute_difference_as_percent_of_the_mean_size": 3.0, "mean_absolute_difference_in_changes_between_members_as_percent_of_their_mean_size": 17.6}, "PBEsol against r²SCAN+rVV10": {"on_each_member's_sign": {"agree": 3, "disagree": 0}, "on_each_pair's_order": {"agree": 3, "disagree": 0}, "mean_difference": 1.03, "mean_absolute_difference_as_percent_of_the_mean_size": 5.6, "mean_absolute_difference_in_changes_between_members_as_percent_of_their_mean_size": 32.7}, "LDA against r²SCAN+rVV10": {"on_each_member's_sign": {"agree": 3, "disagree": 0}, "on_each_pair's_order": {"agree": 3, "disagree": 0}, "mean_difference": -0.367, "mean_absolute_difference_as_percent_of_the_mean_size": 3.1, "mean_absolute_difference_in_changes_between_members_as_percent_of_their_mean_size": 21.4}}}, {"quantity": "the monoclinic phase's static permittivity normal to the film, with its long axis (when stress-free) at about 55° to the film's normal, its twofold axis at about 55° to the film's normal and the normal within its obtuse angle", "methods_and_checks": ["DFT, for one domain at 0 K, from structures that the learned potential PET-MAD proposed. Each functional has its own relaxations. Against measurements, the static permittivity of stress-free cells in r²SCAN+rVV10 had errors of −31 to +145% (8 values) in HfO2 and its alloys and −11 to +27% (6 values) in ZrO2 and its alloys."], "members": [{"member": "Hf0.5Zr0.5O2", "note": "In r²SCAN+rVV10 the monoclinic cell lies 25% of the way from the pure phase to the polar phase, so its permittivity can be far from an undistorted one's.", "r²SCAN+rVV10": 22.6, "r²SCAN": 22.9, "PBEsol": 23.1, "LDA": 21.8}, {"member": "ZrO2", "note": "In r²SCAN+rVV10 the monoclinic cell lies 25% of the way from the pure phase to the polar phase, so its permittivity can be far from an undistorted one's.", "r²SCAN+rVV10": 24.5, "r²SCAN": 24.8, "PBEsol": 24.8, "LDA": 23.2}], "agreement": {"margin": 0.2, "all methods": {"on_each_member's_sign": {"agree": 2, "disagree": 0}, "on_each_pair's_order": {"agree": 1, "disagree": 0}}, "r²SCAN against r²SCAN+rVV10": {"on_each_member's_sign": {"agree": 2, "disagree": 0}, "on_each_pair's_order": {"agree": 1, "disagree": 0}, "mean_difference": 0.3, "mean_absolute_difference_as_percent_of_the_mean_size": 1.3, "mean_absolute_difference_in_changes_between_members_as_percent_of_their_mean_size": 0.0}, "PBEsol against r²SCAN+rVV10": {"on_each_member's_sign": {"agree": 2, "disagree": 0}, "on_each_pair's_order": {"agree": 1, "disagree": 0}, "mean_difference": 0.4, "mean_absolute_difference_as_percent_of_the_mean_size": 1.7, "mean_absolute_difference_in_changes_between_members_as_percent_of_their_mean_size": 10.5}, "LDA against r²SCAN+rVV10": {"on_each_member's_sign": {"agree": 2, "disagree": 0}, "on_each_pair's_order": {"agree": 1, "disagree": 0}, "mean_difference": -1.05, "mean_absolute_difference_as_percent_of_the_mean_size": 4.5, "mean_absolute_difference_in_changes_between_members_as_percent_of_their_mean_size": 26.3}}}]}